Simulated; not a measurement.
{"formula": "KAgFe2Br8", "space_group": "P-3", "property": "band gap", "method": {"name": "HSE06, without phonons or spin–orbit coupling", "program": "dft", "known_error": "In our tests on 44 magnetic insulators of 3d metals, HSE06 missed the measured gap, mostly an edge of absorption, by 0.7 eV on average, and was usually too wide."}, "notes": ["Whether the gap is direct is judged in the zone of the magnetic cell, which is twice as large as the crystal's primitive cell and folds its bands.", "The remaining notes are on the crystal's structure and ground state.", "r²SCAN+U+rVV10 can choose the wrong magnetic order, or give one to a crystal that really has none."], "values": {"band_gap_eV": 2.43, "gap_type": "direct", "least_direct_gap_eV": 2.43, "sizes_of_the_largest_moments_within_atomic_spheres_μB": {"Fe": 3.91, "Br": 0.14}}, "structure": {"cell": {"a": 6.671, "c": 9.528}, "sites": [["K", "1a", 0, 0, 0], ["Ag", "1b", 0, 0, 0.5], ["Fe", "2d", "1/3", "2/3", 0.2492], ["Br", "2d", "1/3", "2/3", 0.0029], ["Br", "6g", -0.0069, 0.3308, 0.3212]], "relaxed_in": "r²SCAN+U+rVV10 (U = 2.5 eV on Fe)", "starting_structure": "a calculated one from the Alexandria database"}, "ground_state": {"method": "r²SCAN+U+rVV10", "program": "dft", "energy_above_hull_meV_per_atom": 21, "band_gap_eV": 1.6, "magnetic_order": "antiferromagnetic"}, "run_times": {"this_property": ["HSE06 single point with band energies (24 atoms, 12 k-points, bands at 7 k-points, spin-polarised): 2.2 min on 32 vCPUs (Intel Xeon)."]}}